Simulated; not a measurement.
{"formula": "SrZn2", "space_group": "Imma", "property": "barrier to an atom's migration", "of": {"atom": "Zn", "mechanism": "interstitial", "path": "the easiest that leads in all three directions"}, "method": {"name": "r²SCAN in a supercell, on paths from nudged elastic bands in the learned potential PET-MAD", "program": "The DFT code, with UPET 0.3.1 and ASE 3.30 for the paths", "known_error": ""}, "notes": ["The barrier is the least energy, above the lowest form of one isolated interstitial, at which the hops that were found join into one network in three directions. The energy to make the interstitial, its binding to other defects, and zero-point motion are left out.", "The supercell has 48 atoms and repeats every 10.9 Å, with the crystal's lattice held. The interstitial is neutral, since the crystal is a metal.", "The potential's own figures and the hops' lengths come from structures that the learned potential PET-MAD relaxed and DFT didn't. The potential was trained on r²SCAN.", "The search follows a limited number of forms and hops, and can miss a lower path.", "Fixed settings of the search for hops, unless a run says otherwise: BFGS relaxes the defect's forms to 0.015 eV/Å or for 150 steps, whichever comes first. Each hop is first relaxed halfway along, in up to 5 of the roomiest ways past the atoms in between. Only hops that may bear on a barrier, and a few more, get a band, by one of those ways. Another way gets one only if its middle lies below that band's top, so a lower way can be missed. A band starts with 5 to 9 images between its ends, and has springs of 1 eV/Å² and the improved tangent. FIRE moves it to 0.3 eV/Å or for 25 steps, and then, with its top image climbing and looser limits for the others, to 0.04 eV/Å or for 80 steps. A band that passes a resting place is split there. A top image that hasn't settled is then moved on its own, by BFGS. A hop is given up if its ends relax to other places, if over 0.12 eV/Å is left on its top image, or if an atom jumps over 2.2 Å between images. In a larger cell BFGS relaxes each form and saddle to 0.01 eV/Å or for 110 steps, with a saddle kept from moving along its unstable mode, or along its band if none is found. It counts as lost there if its fastest atom's distance to one of its 4 nearest neighbours changes by over 0.3 Å. Any band still running 120 minutes into the search is stopped, and so is any relaxation at 180 minutes.", "Fixed settings of the denser bands in PET-MAD: up to 12 hops that still have no saddle, and may decide the easiest path or the barrier that was asked for, get such bands from two starts, and keep the lower. Those have 7 to 35 images between their ends, whatever number the run has set, and springs of 5 eV/Å². FIRE moves them whole for up to 250 steps, and only then do their top images climb, by BFGS. They are given up 220 minutes into the search, and in this potential the search's other two limits on time are 180 minutes longer than usual.", "Fixed settings of DFT's correction of a hop: it takes up to 10 quasi-Newton steps, which start from the potential's force constants and move no atom over 0.2 Å. They end once the next is predicted to change the energy by under 0.02 eV, or 0.06 after the last that is allowed, and that change is added. A saddle whose first forces reach 0.15 eV/Å (rms) is also tested by a step off it, if any step is left."], "caution": "Some of these results are doubtful; see the notes after them.", "values": {"barrier_in_all_three_directions_eV": 0.31, "hops_calculated_in_DFT": [{"between": "form B and form C", "length_Å": 1.27, "saddle_above_the_lowest_form_eV": 0.21}, {"between": "form A and form C", "atoms_move_by_Å": [1.09, 0.84], "saddle_above_the_lowest_form_eV": 0.21}, {"between": "form A and form B", "atoms_move_by_Å": [2.09, 1.6, 1.49], "saddle_above_the_lowest_form_eV": 0.31}, {"between": "form A and form A", "atoms_move_by_Å": [2.09, 1.67, 1.49, 0.84], "saddle_above_the_lowest_form_eV": 0.31}, {"between": "form A and form A", "atoms_move_by_Å": [1.68, 1.49, 1.49], "saddle_above_the_lowest_form_eV": 0.31}], "energy_above_the_lowest_form_eV": {"form B": 0.0, "form A": 0.0, "form C": 0.21}, "neighbours_of_the_atom_that_moves_farthest": {"at_the_limiting_saddle": "2 Zn at 2.29 Å and 4 Sr at 3.18 Å", "nearest_other_atom_there": "Zn at 3.58 Å"}, "by_the_learned_potential_alone": {"barrier_in_all_three_directions_without_size_correction_eV": 0.23, "energies_along_the_limiting_hop_without_size_correction_eV": [0.0, 0.07, 0.18, 0.24, 0.17, 0.06, 0.01], "limiting_hop_bows_by_Å": 0.1}}, "structure": {"cell": {"a": 4.753, "b": 7.712, "c": 7.637}, "sites": [["Sr", "4e", 0, 0.25, 0.0548], ["Zn", "8h", 0, 0.0703, 0.6624]], "relaxed_in": "r²SCAN", "starting_structure": "a measured one from the Crystallography Open Database"}, "ground_state": {"method": "r²SCAN", "program": "dft", "energy_above_hull_meV_per_atom": 0, "magnetic_order": "none"}, "notes_on_the_results": {"notes": ["As the potential relaxes it in this supercell, without DFT, the interstitial can rest in several forms. Form A is a pair of Zn atoms 2.33 Å apart, in place of one on a site of Zn. Form B, which is as low, is at (0.50, 0.25, 0.74), with 6 Zn at 2.34 to 2.69 Å and 3 Sr at 2.86 to 3.34 Å. Form C, which is 0.20 eV higher, is at (0.25, 0.25, 0.75), with 4 Zn at 2.38 Å and 2 Sr at 2.89 Å.", "For 1 of the other forms and 2 of the other saddles, DFT's energy is that of a structure which the potential relaxed and DFT didn't, since DFT's forces on it were already small.", "The barrier isn't corrected for the strain between the defect and its periodic copies, which is often worth 0.1 eV. The potential's correction, from a cell of 288 atoms (19.6 Å), wasn't applied, since not every form and saddle could be followed into that cell.", "On the potential's interstitial and saddle, r²SCAN found forces of 0.05 eV/Å (rms). Relaxing them in r²SCAN moved atoms by up to 0.04 Å. That took 1 step for the interstitial and 1 step for the saddle.", "Of 10 candidate hops, the potential has a finished band for 5. The search dropped 4 of the 10 beforehand, for lying over about 5 eV halfway or for sliding to another resting place. Those with no finished band include one from form A to form B, of 0.84 Å, whose roughly relaxed middle lies at 0.01 eV.", "No barrier is given for the easiest path, since one candidate hop's saddle wasn't reached or wasn't sought, and the learned potential's rough energy halfway along it, 0.01 eV in this supercell, leaves open that this hop gives a lower path, once 0.05 eV is allowed for that energy's error.", "In the supercell the potential has 0.23 eV for the saddle that limits its own easiest path, and on the same structures, with no atom moved, a second potential, PET-OMat, has 0.32 eV."]}, "run_times": {"this_property": ["The learned potential PET-MAD, relaxations and nudged elastic bands for an interstitial's hops, then single points of the smaller cell in PET-OMat (49 atoms, at least 5 paths, minima and saddles relaxed again with 289 atoms): 5.6 min on 16 vCPUs (AMD EPYC).", "The learned potential PET-MAD, finite-difference Hessian to precondition DFT's steps, 8 runs (49 atoms): 24 to 41 s each on 4 vCPUs, summing to 4.8 min.", "r²SCAN single point, 13 runs (49 atoms, 4×4×4 k-mesh): 46 s to 1.8 min each on 16 vCPUs (AMD EPYC), summing to 15 min.", "Together these used 5.9 vCPU-hours."]}}